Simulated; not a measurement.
{"formula": "Ag", "space_group": "Fm-3m", "property": "the bulk modulus, at the volume where the RPA's energy is least", "method": {"name": "the RPA on the bulk modulus, starting from the crystal as relaxed in r²SCAN", "program": "VASP 6.6.1; our DFT code", "by_quantity": ["bulk modulus: RPA"], "in_general": "Exact exchange plus correlation in the random-phase approximation (RPA), on r²SCAN's orbitals, at five volumes, without vibrations. The ground state's own method gives the curve's shape. Against measurements listed by Goldzak et al. (2022) and Levämäki et al. (2014), it missed on average by 2% for seven simple insulators, 4% for ten nonmagnetic transition metals and 7% for five soft metals. r²SCAN missed by 3, 8 and 6%. VASP gives the exchange and correlation energies, or our DFT code for a soft metal, and in a check the other repeats them. Our own scripts choose the cells, combine and extrapolate the runs, and fit the curve.", "caveats": ["The error is judged from the energies' scatter and their changes with the settings, and from the error of the volume, on which a modulus depends steeply. It leaves out the RPA's own error."]}, "notes": ["VASP calculated the energy by the RPA, with exact exchange, on r²SCAN's orbitals, at 14.16, 15.65, 17.30, 19.11 and 21.12 Å³ per atom.", "The error is judged from the energies' scatter and their changes with the settings, and from the error of the volume, on which a modulus depends steeply. It leaves out the RPA's own error. The calculations went as far as 512 k-points."], "values": {"bulk_modulus_by_the_RPA_in_GPa": 111}, "structure": {"cell": {"a": 4.105}, "sites": [["Ag", "4a", 0, 0, 0]], "relaxed_in": "r²SCAN", "starting_structure": "a measured one from the Crystallography Open Database"}, "notes_on_the_results": {"notes": ["Bulk modulus by the RPA: 111 ± 12 GPa, at zero pressure and without vibrations. That is at 17.11 Å³ per atom, where its energy is least.", "From the same cells r²SCAN gives 102 GPa, at its own 17.30 Å³ per atom, and 109 at the RPA's volume. The two methods' own moduli differ by no more than the error, so this doesn't settle which is the larger.", "At those volumes the RPA's energy lies 281, 66, 0, 93 and 210 meV per atom above the lowest of them, and r²SCAN's figures are 284, 62, 0, 48 and 173.", "r²SCAN's curve is scaled and tilted to fit the RPA's energies, which scatter about it by 16.1 meV per atom. The symmetry is kept, so nothing here tests whether the crystal is stable."], "on_the_method": {"uncertainty_of_the_calculation": {"bulk modulus": "12 GPa"}}}, "run_times": {"this_calculation": ["Our DFT code, r²SCAN relaxation in a fixed cell, 5 runs (1 atom, 23×23×23 k-mesh, 1 step): 3 to 7 s each on 4 vCPUs (AMD EPYC), summing to 23 s."]}}